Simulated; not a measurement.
{"formula": "Ba2RuH6", "space_group": "Fm-3m", "property": "relaxed structure and formation energy", "method": {"name": "r²SCAN", "program": "dft", "known_error": "On compounds other than oxides and halides in our tests, it missed measured formation enthalpies by 0.06 eV per atom and volumes by 1.6% on average. Its competing phases and elements may have used any of our builds. Put on one zero, their energies agreed within 0.13 meV per atom in nine of ten, but about one magnetic run in fifty ended in another state."}, "notes": ["A learned potential took the relaxation's first steps, and DFT finished it. No distortion of lower symmetry was looked for, except any that an order of spins or orbitals brings, so the crystal may be unstable against one.", "The hull is built from a list of measured and predicted phases of these elements, in the same method. Most of those were relaxed by a learned potential and then loosely by DFT, which in a few left the potential's cell as it was.", "In our tests the cohesive energies of 22 transition metals missed by 0.4 eV per atom on average, and a compound carries its elements' errors in proportion.", "The formation energy leaves out zero-point energy, which matters with so much hydrogen.", "The formation energy is relative to bcc Ba, hcp Ru and H₂ molecules.", "Our list of phases has no other structure of this formula, so none was compared.", "The gap in r²SCAN is typically 20 to 30% too narrow, by our tests."], "values": {"formation_energy_eV_per_atom": -0.666, "energy_above_hull_meV_per_atom": 0, "cohesive_energy_eV_per_atom": 3.38, "band_gap_eV": 2.15, "gap_is_direct": false, "least_direct_gap_eV": 2.39, "density_g_per_cm3": 4.89, "volume_Å3_per_atom": 14.39, "magnetic_order": "none", "dimensions_of_bonding": 3, "is_polar": false, "nearest_neighbours_Å": {"Ru–H": 1.73, "Ba–H": 2.85}, "neighbours": {"Ba": "12 H at 2.85 Å [BaH₁₂ cuboctahedron]", "Ru": "6 H at 1.73 Å [RuH₆ octahedron]", "H": "1 Ru at 1.73 Å and 4 Ba at 2.85 Å"}, "shortest_distances_of_other_pairs_Å": {"Ba–Ru": 3.48}, "lowest_mixture_of_other_formulas": [{"formula": "BaH2", "space_group": "Pnma", "share_of_atoms": 0.556, "formation_energy_eV_per_atom": -0.637, "structure_is_from": "the Materials Project"}, {"formula": "BaRuH8", "space_group": "I-4m2", "share_of_atoms": 0.37, "formation_energy_eV_per_atom": -0.327, "structure_is_from": "our own calculations"}, {"formula": "Ru", "share_of_atoms": 0.074}], "energy_above_that_mixture_meV_per_atom": -191}, "structure": {"cell": {"a": 8.031}, "sites": [["Ba", "8c", 0.25, 0.25, 0.25], ["Ru", "4a", 0, 0, 0], ["H", "24e", 0.2151, 0, 0]], "relaxed_in": "r²SCAN", "before_relaxation": {"source": "a calculated one from the Materials Project", "space_group": "Fm-3m", "cell": {"a": 8.067}, "sites": [["Ba", "8c", 0.25, 0.25, 0.25], ["Ru", "4a", 0, 0, 0], ["H", "24e", 0.2142, 0, 0]]}}, "notes_on_the_results": {"notes": ["Through its 12 H, Ba shares faces with 6 Ba and 4 Ru, and corners with 12 Ba. Through its 6 H, Ru shares faces with 8 Ba.", "The relaxed crystal is itself among the listed phases, one from the Materials Project, and the Materials Project or the COD lists a sample in its space group.", "No moments survive from a start with parallel spins.", "The band gap is indirect, from Γ to X. The least direct gap lies at X."]}, "run_times": {"relaxation_and_ground_state": ["r²SCAN single point, 2 runs (9 atoms): 5 s (7×7×7 k-mesh) and 6 s (4×4×4 k-mesh, spin-polarised) on 4 vCPUs (AMD EPYC).", "r²SCAN relaxation (9 atoms, 4×4×4 k-mesh, 5 steps): 6 s on 4 vCPUs (AMD EPYC).", "r²SCAN single point with band energies, 2 runs (9 atoms, 4×4×4 k-mesh): 4 s (bands at 6 k-points) and 6 s (bands at 33 k-points) on 4 vCPUs (AMD EPYC).", "Together these used 1.8 vCPU-minutes."]}}